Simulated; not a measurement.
{"formula": "V4AlC3", "space_group": "P6_3/mmc", "property": "shifts of the vibrations at Γ with pressure", "method": {"name": "harmonic modes at Γ, from force constants by perturbation theory in r²SCAN, in cells with 2% less and more volume, with the shape and atoms relaxed", "program": "The DFT code, with our own scripts for the modes and their slopes", "known_error": "In our only test on a metal, Sb, the slope was nearly twice the measured one, while in 14 insulators without moments, half of 62 measured slopes, all under 10 cm⁻¹ per GPa, were met within 0.4."}, "notes": ["A Grüneisen parameter is −d ln ν/d ln V, and a slope is that times the frequency over the bulk modulus, both at zero pressure and 0 K.", "In our tests, two codes' Grüneisen parameters differed by up to 0.15 for lines above 170 cm⁻¹, and mostly by up to 0.4 for those from 90 to 150, and none under 90 was compared. For a line near 90 cm⁻¹ that pressure softens fast, they were −5.9 and −4.4.", "In our tests on 20 non-magnetic metals in r²SCAN, 1.5 times the k-points along each axis changed the highest line's Grüneisen parameter by 3% or less in 18, and by 10 and 14% in the other two.", "The k-points can move a metal's low modes far: in our tests a denser mesh raised one by half in one metal, and made a large imaginary one real in another."], "caution": "Some of these results are doubtful; see the notes after them.", "structure": {"cell": {"a": 2.907, "c": 22.715}, "sites": [["V", "4e", 0, 0, 0.1545], ["V", "4f", "1/3", "2/3", 0.0543], ["Al", "2c", "1/3", "2/3", 0.25], ["C", "2a", 0, 0, 0], ["C", "4f", "1/3", "2/3", 0.6078]], "relaxed_in": "r²SCAN", "starting_structure": "a calculated one from the Materials Project"}, "values": {"highest_mode_slope_cm-1_per_GPa": 3.4, "highest_mode_gruneisen_parameter": 1.05, "least_gruneisen_parameter_of_modes_from_50_cm-1": 1.0, "modes": [{"frequency_cm-1": 70, "symmetry": "E2u", "allowed_in": "neither Raman nor infrared", "gruneisen_parameter": 1.9, "slope_cm-1_per_GPa": 0.6, "kinetic_energy_and_motion": "V 85%"}, {"frequency_cm-1": 102, "symmetry": "E2g", "allowed_in": "Raman", "gruneisen_parameter": 1.4, "slope_cm-1_per_GPa": 0.6, "kinetic_energy_and_motion": "V 64%, Al 28%"}, {"frequency_cm-1": 105, "symmetry": "B2u", "allowed_in": "neither Raman nor infrared", "gruneisen_parameter": 2.1, "slope_cm-1_per_GPa": 1.0, "kinetic_energy_and_motion": "V 85%, C 15%"}, {"frequency_cm-1": 142, "symmetry": "E1g", "allowed_in": "Raman", "gruneisen_parameter": 1.8, "slope_cm-1_per_GPa": 1.1, "kinetic_energy_and_motion": "V 91%"}, {"frequency_cm-1": 164, "symmetry": "B1g", "allowed_in": "neither Raman nor infrared", "gruneisen_parameter": 1.0, "slope_cm-1_per_GPa": 0.7, "kinetic_energy_and_motion": "V 67%, Al 26%"}, {"frequency_cm-1": 167, "symmetry": "E1u", "allowed_in": "infrared", "gruneisen_parameter": 1.9, "slope_cm-1_per_GPa": 1.4, "kinetic_energy_and_motion": "Al 70%, V 28%"}, {"frequency_cm-1": 185, "symmetry": "E2g", "allowed_in": "Raman", "gruneisen_parameter": 2.15, "slope_cm-1_per_GPa": 1.7, "kinetic_energy_and_motion": "Al 61%, V 37%"}, {"frequency_cm-1": 224, "symmetry": "E2u", "allowed_in": "neither Raman nor infrared", "gruneisen_parameter": 1.65, "slope_cm-1_per_GPa": 1.6, "kinetic_energy_and_motion": "V 97%"}, {"frequency_cm-1": 228, "symmetry": "E1u", "allowed_in": "infrared", "gruneisen_parameter": 1.84, "slope_cm-1_per_GPa": 1.8, "kinetic_energy_and_motion": "V 78%, Al 20%"}, {"frequency_cm-1": 230, "symmetry": "A1g", "allowed_in": "Raman", "gruneisen_parameter": 1.51, "slope_cm-1_per_GPa": 1.5, "kinetic_energy_and_motion": "V 91%"}, {"frequency_cm-1": 238, "symmetry": "E1g", "allowed_in": "Raman", "gruneisen_parameter": 1.84, "slope_cm-1_per_GPa": 1.9, "kinetic_energy_and_motion": "V 100%"}, {"frequency_cm-1": 239, "symmetry": "E2g", "allowed_in": "Raman", "gruneisen_parameter": 1.93, "slope_cm-1_per_GPa": 2.0, "kinetic_energy_and_motion": "V 89%"}, {"frequency_cm-1": 287, "symmetry": "A2u", "allowed_in": "infrared", "gruneisen_parameter": 1.72, "slope_cm-1_per_GPa": 2.1, "kinetic_energy_and_motion": "Al 54%, V 43%"}, {"frequency_cm-1": 330, "symmetry": "B1g", "allowed_in": "neither Raman nor infrared", "gruneisen_parameter": 2.19, "slope_cm-1_per_GPa": 3.1, "kinetic_energy_and_motion": "Al 55%, V 44%"}, {"frequency_cm-1": 352, "symmetry": "B2u", "allowed_in": "neither Raman nor infrared", "gruneisen_parameter": 1.18, "slope_cm-1_per_GPa": 1.8, "kinetic_energy_and_motion": "V 97%"}, {"frequency_cm-1": 382, "symmetry": "A2u", "allowed_in": "infrared", "gruneisen_parameter": 2.08, "slope_cm-1_per_GPa": 3.4, "kinetic_energy_and_motion": "V 63%, Al 36%"}, {"frequency_cm-1": 386, "symmetry": "A1g", "allowed_in": "Raman", "gruneisen_parameter": 1.21, "slope_cm-1_per_GPa": 2.0, "kinetic_energy_and_motion": "V 100%"}, {"frequency_cm-1": 398, "symmetry": "B1g", "allowed_in": "neither Raman nor infrared", "gruneisen_parameter": 1.66, "slope_cm-1_per_GPa": 2.9, "kinetic_energy_and_motion": "V 80%, Al 19%"}, {"frequency_cm-1": 532, "symmetry": "E1u", "allowed_in": "infrared", "gruneisen_parameter": 1.48, "slope_cm-1_per_GPa": 3.4, "kinetic_energy_and_motion": "C 90%; stretches V–C"}, {"frequency_cm-1": 532, "symmetry": "E2u", "allowed_in": "neither Raman nor infrared", "gruneisen_parameter": 1.48, "slope_cm-1_per_GPa": 3.4, "kinetic_energy_and_motion": "C 89%; stretches V–C"}, {"frequency_cm-1": 630, "symmetry": "B2u", "allowed_in": "neither Raman nor infrared", "gruneisen_parameter": 1.37, "slope_cm-1_per_GPa": 3.7, "kinetic_energy_and_motion": "C 85%, V 15%; stretches V–C"}, {"frequency_cm-1": 631, "symmetry": "A2u", "allowed_in": "infrared", "gruneisen_parameter": 1.37, "slope_cm-1_per_GPa": 3.7, "kinetic_energy_and_motion": "C 85%, V 15%; stretches V–C"}, {"frequency_cm-1": 660, "symmetry": "E1u", "allowed_in": "infrared", "gruneisen_parameter": 1.15, "slope_cm-1_per_GPa": 3.3, "kinetic_energy_and_motion": "C 93%; stretches V–C"}, {"frequency_cm-1": 662, "symmetry": "E2u", "allowed_in": "neither Raman nor infrared", "gruneisen_parameter": 1.15, "slope_cm-1_per_GPa": 3.3, "kinetic_energy_and_motion": "C 93%; stretches V–C"}, {"frequency_cm-1": 664, "symmetry": "E2g", "allowed_in": "Raman", "gruneisen_parameter": 1.18, "slope_cm-1_per_GPa": 3.4, "kinetic_energy_and_motion": "C 90%; stretches V–C"}, {"frequency_cm-1": 665, "symmetry": "E1g", "allowed_in": "Raman", "gruneisen_parameter": 1.17, "slope_cm-1_per_GPa": 3.4, "kinetic_energy_and_motion": "C 90%; stretches V–C"}, {"frequency_cm-1": 687, "symmetry": "A1g", "allowed_in": "Raman", "gruneisen_parameter": 1.15, "slope_cm-1_per_GPa": 3.4, "kinetic_energy_and_motion": "C 91%; stretches V–C"}, {"frequency_cm-1": 687, "symmetry": "B1g", "allowed_in": "neither Raman nor infrared", "gruneisen_parameter": 1.14, "slope_cm-1_per_GPa": 3.4, "kinetic_energy_and_motion": "C 91%; stretches V–C"}, {"frequency_cm-1": 734, "symmetry": "B2u", "allowed_in": "neither Raman nor infrared", "gruneisen_parameter": 1.06, "slope_cm-1_per_GPa": 3.4, "kinetic_energy_and_motion": "C 97%; stretches V–C"}, {"frequency_cm-1": 735, "symmetry": "A2u", "allowed_in": "infrared", "gruneisen_parameter": 1.05, "slope_cm-1_per_GPa": 3.4, "kinetic_energy_and_motion": "C 97%; stretches V–C"}], "bulk_modulus_GPa": 231, "percent_change_of_axes_for_1_percent_of_volume": {"a": 0.31, "c": 0.37}}, "ground_state": {"method": "r²SCAN", "program": "dft", "energy_above_hull_meV_per_atom": 13, "magnetic_order": "none"}, "notes_on_the_results": {"notes": ["If it's really a metal, free electrons largely hide the infrared lines.", "A separate calculation of its harmonic spectrum, by frozen waves, found no imaginary mode at its own wavevectors."]}, "run_times": {"this_property": ["r²SCAN relaxation in a fixed cell, 5 runs (16 atoms, 867 k-points): from 7 s to 32 s (both of those: 3 steps) on 16 vCPUs, summing to 77 s.", "r²SCAN DFPT Γ-point phonons with their ground state, 3 runs (16 atoms, 867 k-points): 10 to 28 min each on 16 vCPUs, summing to 51 min.", "Together these used 14 vCPU-hours."]}}